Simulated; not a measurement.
{"formula": "Ti2Zn2GaAl", "space_group": "P-6m2", "property": "Bader charges", "method": {"name": "r²SCAN, with Bader's analysis of the density", "program": "our DFT code", "known_error": "In our tests on over 100 crystals, our DFT code's and VASP's mean charges of an element differed by 0.01 e in the median, and by about 0.3 e at most, in perchlorates, where our DFT code's match a calculation with all the electrons."}, "notes": ["Sites are numbered by element in the order of the structure's list, and are given only where an element's atoms differ by 0.05 e or more.", "A Bader charge is not an oxidation state: in a salt it's usually smaller, and in an alloy it also counts how the atoms share the space.", "Our own script averages the atoms' charges, and gives any maximum of the density on a bond between two like atoms of a non-metal or metalloid to those atoms.", "Electrons between the atoms, as in an electride, count as an atom's unless the density has a maximum there."], "values": {"mean_charges_e": {"Ti": 1.11, "Zn": -1.07, "Ga": -0.65, "Al": 0.58}, "charges_of_unlike_sites_e": {"Zn1": -1.58, "Zn2": -0.57}, "mean_basin_volumes_Å3": {"Ti": 11.9, "Zn": 18.3, "Ga": 18.0, "Al": 12.7}}, "structure": {"cell": {"a": 4.231, "c": 5.879}, "sites": [["Ti", "2g", 0, 0, 0.2473], ["Zn", "1c", "1/3", "2/3", 0], ["Zn", "1f", "2/3", "1/3", 0.5], ["Ga", "1d", "1/3", "2/3", 0.5], ["Al", "1e", "2/3", "1/3", 0]], "relaxed_in": "r²SCAN", "starting_structure": "a calculated one from the Open Quantum Materials Database"}, "ground_state": {"method": "r²SCAN", "program": "our DFT code", "energy_above_hull_meV_per_atom": 43, "magnetic_order": "none"}, "run_times": {"this_property": ["Our DFT code, r²SCAN single point with Bader charges (6 atoms, 1,296 k-points): 23 s on 4 vCPUs (AMD EPYC)."]}}